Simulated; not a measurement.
{"formula": "EuAl2S4", "space_group": "Cccm", "property": "lattice thermal conductivity", "of": {"temperature_K": 300}, "method": {"name": "the phonons' Boltzmann equation with three-phonon, four-phonon and isotope scattering but none by spins, and wave-like tunnelling between branches, on forces from r²SCAN", "program": "The DFT code, phono3py 4.13 and FourPhonon 1.3, with our own scripts for the force constants", "known_error": "In our test of r²SCAN near 300 K on 44 crystals that are bonded in three dimensions, it lay typically 13% above single crystals' measured values and 50% above polycrystals', and one in ten was off by a factor of 2. None of those was a metal or a magnet, or held hydrogen."}, "notes": ["The crystal is taken as perfectly ordered, and any mixing of its elements on one kind of site, as in a solid solution, would usually lower the conductivity, and greatly if their masses differ widely.", "The conductivity is a mean over directions, for the perfect lattice as it is at 0 K, whether or not that survives to this temperature.", "The force constants were fitted to the forces in 100 randomly displaced supercells, with Born charges found by perturbation theory with PBEsol+U, on the crystal as relaxed in that, with a U of 8.8 eV on Eu.", "The forces are those of the ferromagnetic state that was calculated, at 0 K. Heat that the spins carry is left out, and so is their scattering of phonons. That scattering would lower the lattice's part, above all where the spins are disordered. In our test at 300 K, MnF₂, MnO and MnTe, and NiO and Fe₂O₃ with a U, came out at 0.7 to 1.4 times their measured conductivities, but Cr₂O₃ at 3.4 times.", "The strongest bonds set the cubic forces' share, which says little of a loosely held atom.", "The carriers' medians are weighted by the heat that each mode carries, and that of the free path needn't be the product of the other two. These medians follow whichever modes still carry the heat, so more scattering can raise them.", "The carriers' speed along a direction is only its part that way, and the figures that name no direction are of the mean.", "Branches are counted from the lowest at each wavevector.", "The phonons' mesh has 550 wavevectors, and a listed mode's share of the heat is that of all its equivalent wavevectors together. The modes nearest Γ also stand for the longer waves that the mesh misses, so their shares, and those of the lowest frequencies, depend on the mesh.", "Tunnelling between branches is in the conductivity, and is left out of the shares of the heat and of the medians.", "An element's sites are numbered in the order in which the structure lists them.", "The heat capacity and the diffusivity too are the vibrations' alone.", "Wavevectors q are in the reciprocal axes of the conventional cell.", "The remaining notes are on the crystal's structure and ground state.", "r²SCAN can make the volume of a compound of divalent Eu 5% too small.", "r²SCAN puts europium's filled 4f states too high, so the real gap may be much wider than r²SCAN's.", "r²SCAN can choose the wrong magnetic order, or give one to a crystal that really has none."], "caution": "The crystal's structure or ground state is in some doubt; see the notes after the results.", "values": {"conductivity_W_per_m_K": 4.1, "conductivity_by_axis_W_per_m_K": {"a": 8.0, "b": 2.1, "c": 2.1}, "isotopically_pure_conductivity_W_per_m_K": 4.1, "conductivity_in_100_nm_grains_W_per_m_K": 3.0, "conductivity_by_axis_within_one_100_nm_grain_W_per_m_K": {"a": 6.2, "b": 1.4, "c": 1.4}, "frequency_below_which_heat_is_carried_in_100_nm_grains_cm-1": {"50%": 131, "90%": 280}, "percent_of_heat_by_the_lowest_three_branches_in_100_nm_grains": 27, "lattice_thermal_diffusivity_mm2_per_s": 2.6, "isochoric_heat_capacity_MJ_per_m3_K": 1.55, "heat_carriers": {"median_free_path_nm": 16, "median_speed_km_per_s": 2.7, "median_lifetime_ps": 5.5, "percent_of_heat_capacity_that_carries_half_the_heat": 2.4}, "heat_carriers_along_the_best_direction": {"median_speed_km_per_s": 3.0, "median_lifetime_ps": 4.6, "percent_of_heat_capacity_that_carries_half_the_heat": 2.5}, "heat_carriers_along_the_worst_direction": {"median_speed_km_per_s": 1.8, "median_lifetime_ps": 15, "percent_of_heat_capacity_that_carries_half_the_heat": 0.39}, "frequency_below_which_heat_is_carried_cm-1": {"50%": 91, "90%": 265}, "percent_of_heat_by_frequency_cm-1": {"0 to 50": 39, "50 to 100": 12, "100 to 150": 14, "150 to 200": 13, "200 to 250": 8, "250 to 300": 8, "300 to 350": 2, "over 350": 4}, "percent_of_heat_by_branch": {"1": 13, "2": 14, "3": 14, "4": 3, "5": 3, "6": 2, "7 to 42": 51}, "modes_that_carry_the_most_heat": [{"branch": 3, "at": "q = (1/11, 0, 0)", "equivalent_wavevectors": 2, "frequency_cm-1": 30, "speed_km_per_s": 5.3, "lifetime_ps": 81, "percent_of_heat": 3.9}, {"branch": 1, "at": "q = (1/11, 0, 0)", "equivalent_wavevectors": 2, "frequency_cm-1": 14, "speed_km_per_s": 2.6, "lifetime_ps": 200, "percent_of_heat": 2.4}, {"branch": 3, "at": "q = (1/11, 0, 1/5)", "equivalent_wavevectors": 4, "frequency_cm-1": 38, "speed_km_per_s": 4.1, "lifetime_ps": 35, "percent_of_heat": 2.2}, {"branch": 2, "at": "q = (0, 0, 1/5)", "equivalent_wavevectors": 2, "frequency_cm-1": 17, "speed_km_per_s": 2.6, "lifetime_ps": 110, "percent_of_heat": 1.8}, {"branch": 3, "at": "q = (1/11, 1/5, 0)", "equivalent_wavevectors": 4, "frequency_cm-1": 39, "speed_km_per_s": 4.4, "lifetime_ps": 25, "percent_of_heat": 1.8}, {"branch": 3, "at": "q = (0, 1/5, 0)", "equivalent_wavevectors": 2, "frequency_cm-1": 27, "speed_km_per_s": 4.2, "lifetime_ps": 33, "percent_of_heat": 1.4}, {"branch": 3, "at": "q = (0, 0, 1/5)", "equivalent_wavevectors": 2, "frequency_cm-1": 28, "speed_km_per_s": 4.3, "lifetime_ps": 30, "percent_of_heat": 1.3}, {"branch": 2, "at": "q = (1/11, 1/5, 1/5)", "equivalent_wavevectors": 8, "frequency_cm-1": 30, "speed_km_per_s": 2.6, "lifetime_ps": 28, "percent_of_heat": 1.3}], "heat_capacity_weighted_anharmonic_linewidth_percent_of_frequency": 1.7, "cubic_forces_at_classical_thermal_displacements_percent_of_harmonic": 16, "four_phonon_percent_of_heat_carrying_phonons_scattering": 8, "tunnelling_percent_of_conductivity": 3}, "structure": {"cell": {"a": 5.941, "b": 10.419, "c": 10.451}, "sites": [["Eu", "4a", 0, 0, 0.25], ["Al", "8l", 0.0011, 0.2611, 0], ["S", "8k", 0.25, 0.25, 0.1635], ["S", "8l", 0.2332, 0.9129, 0]], "relaxed_in": "r²SCAN", "starting_structure": "a calculated one from the Materials Project"}, "ground_state": {"method": "r²SCAN", "program": "dft", "energy_above_hull_meV_per_atom": 0, "magnetic_order": "ferromagnetic", "kind_of_order_is_decided_in_this_method": false}, "notes_on_the_results": {"notes": ["The conductivity would be 9% higher without four-phonon scattering, and unchanged in the relaxation-time approximation.", "Our own correction for the longest sound waves, which phono3py's mesh samples poorly, gives 9% of the conductivity.", "The grains' walls are taken to scatter every phonon. The conductivity in grains includes 0.14 W/(m K) of tunnelling, which was calculated again with the walls' scattering added to the modes' widths. The values by axis within one grain include tunnelling.", "Tunnelling isn't calculated again for the mean values without four-phonon scattering and with one isotope of each element, but is held at 0.13 W/(m K).", "By the fitted force constants, the lowest optical mode at Γ is 49 cm⁻¹, moving the atoms mostly along a, with 96% of its kinetic energy on Eu; and the lowest mode of the waves that double the cell, at q = (0, 0, 1/2), is 37 cm⁻¹, moving the atoms mostly along b, with 53% of its kinetic energy on Eu, 34% on S (17% on S1 and 17% on S2) and 13% on Al. Under 40 cm⁻¹ the fit can be off by tens of cm⁻¹, and can hide a weak instability. A mode can be low because its atoms are heavy, so these shares needn't show which atom is held most loosely.", "A separate calculation of its harmonic spectrum, by frozen waves, found no imaginary mode at its own wavevectors.", "The remaining notes are on the crystal's structure and ground state.", "The magnetic order is undecided, since the lowest states are too close to rank with confidence.", "The gap depends on the order: in r²SCAN and on the same k-points, another state, with opposed spins and no net moment, has a gap that is 0.10 eV wider."]}, "run_times": {"this_property": ["Drawing of randomly displaced supercells: 1 s on 4 vCPUs (AMD EPYC).", "r²SCAN single point, 104 runs (spin-polarised): from 19 s (42 atoms, 9 k-points) to 68 s (70 atoms, 12 k-points) on 16 vCPUs (AMD EPYC), summing to 62 min.", "PBEsol+U single point, 2 runs (14 atoms, spin-polarised): 12 s (32 k-points) and 22 s (120 k-points) on 4 vCPUs (AMD EPYC).", "PBEsol+U relaxation (14 atoms, 32 k-points, spin-polarised, 5 steps): 25 s on 4 vCPUs (AMD EPYC).", "PBEsol+U single point with band energies (14 atoms, 120 k-points, bands at 57 k-points, spin-polarised): 17 s on 16 vCPUs (AMD EPYC).", "PBEsol+U single point with band energies (14 atoms, 120 k-points, bands at 11 k-points, spin-polarised): 26 s on 4 vCPUs (AMD EPYC).", "PBEsol+U DFPT permittivity and Born charges with their ground state (14 atoms, 32 k-points, 32-point k-mesh for the field's response in a reduced basis, 256-point k-mesh for the sum of the electric susceptibility, spin-polarised): 2.5 min on 16 vCPUs (AMD EPYC).", "phono3py and FourPhonon, phonon Boltzmann transport with three-phonon scattering and randomly sampled four-phonon processes, after a fit of force constants to given forces (14 atoms, 550 three-phonon q-points): 4.0 min on 16 vCPUs (AMD EPYC).", "Together these used 19 vCPU-hours."]}}